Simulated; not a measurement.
{"formula": "LaAgO3", "space_group": "R-3c", "property": "relaxed structure and formation energy", "method": {"name": "r²SCAN", "program": "dft", "known_error": "On oxides and halides in our tests, it missed measured formation enthalpies by 0.07 eV per atom and volumes by 1% on average. Its competing phases and elements may have used any of our builds. Put on one zero, their energies agreed within 0.13 meV per atom in nine of ten, but about one magnetic run in fifty ended in another state."}, "notes": ["A learned potential took the relaxation's first steps, and DFT finished it. No distortion of lower symmetry was looked for, except any that an order of spins or orbitals brings, so the crystal may be unstable against one.", "The hull is built from a list of measured and predicted phases of these elements, in the same method. Most of those were relaxed by a learned potential and then loosely by DFT, which in a few left the potential's cell as it was.", "In our tests the cohesive energies of 22 transition metals missed by 0.4 eV per atom on average, and a compound carries its elements' errors in proportion.", "The formation energy is relative to fcc Ag, double hcp La and O₂ molecules.", "Without a U, r²SCAN can turn an insulating oxide or halide with moments into a metal.", "r²SCAN can give a metal moments that are too large, or that the real one lacks, and can choose the wrong order."], "caution": "Some of these results are doubtful; see the notes after them.", "structure": {"cell": {"a": 5.878, "c": 13.51}, "sites": [["Ag", "6b", 0, 0, 0], ["La", "6a", 0, 0, 0.25], ["O", "18e", 0.4049, 0, 0.25]], "relaxed_in": "r²SCAN", "before_relaxation": {"source": "a calculated one from the Materials Project", "space_group": "R3c", "cell": {"a": 5.931, "c": 13.787}, "sites": [["Ag", "6a", 0, 0, 0], ["La", "6a", 0, 0, 0.2398], ["O", "18b", 0.011, 0.4034, 0.2558]]}}, "values": {"formation_energy_eV_per_atom": -1.871, "energy_above_hull_meV_per_atom": 121, "cohesive_energy_eV_per_atom": 4.94, "band_gap_eV": 0.0, "states_at_fermi_level_per_eV_per_atom": 0.16, "unenhanced_sommerfeld_coefficient_mJ_per_K2_per_mol_of_atoms": 0.38, "density_g_per_cm3": 7.26, "volume_Å3_per_atom": 13.48, "magnetic_order": "antiferromagnetic", "kind_of_order_is_decided_in_this_method": false, "net_moment_μB_per_formula_unit": 0.0, "dimensions_of_bonding": 3, "is_polar": false, "nearest_neighbours_Å": {"Ag–O": 2.11, "La–O": 2.38}, "neighbours": {"Ag": "6 O at 2.11 Å [AgO₆ octahedron, angles 86 to 94°]", "La": "9 O (3 at 2.38 and 6 at 2.87 Å) [3 more O at 3.50 Å]", "O": "2 Ag at 2.11 Å (149° apart) and 3 La (1 at 2.38 and 2 at 2.87 Å)"}, "shortest_distances_of_other_pairs_Å": {"Ag–La": 3.38}, "lowest_mixture_of_other_formulas": [{"formula": "LaAg2O4", "space_group": "C2/c", "share_of_atoms": 0.7, "formation_energy_eV_per_atom": -1.489, "structure_is_by_analogy": true}, {"formula": "La2O2(O2)", "space_group": "C2/m", "share_of_atoms": 0.3, "formation_energy_eV_per_atom": -3.141, "structure_is_by_analogy": true}], "energy_above_that_mixture_meV_per_atom": 113}, "notes_on_the_results": {"notes": ["The states at the Fermi level are averaged over about 0.1 eV. Its bands overlap so little that this average may be what gives it most of them, so they and the Sommerfeld coefficient are only rough.", "The crystal's relaxation began in space group R3c with 10 atoms in the primitive cell, and ended within 0.03 Å of the higher symmetry of space group R-3c.", "Through its 6 O, Ag shares faces with 2 La, edges with 6 La, and corners with 6 Ag (Ag–O–Ag 149°). Through its 9 O, La shares faces with 2 Ag, edges with 6 Ag and 6 La, and corners with 6 La.", "The crystal lies 121 meV per atom above another structure of this formula, one built by analogy with a form of LaAuO₃, in space group Pbcm. That structure has a formation energy of −1.993 eV per atom and 15.0 Å³ per atom, and is listed with 20 atoms in its primitive cell. On its own mesh of k-points, that structure's gap is 1.6 eV in r²SCAN.", "The magnetic order is undecided, since the lowest states are too close to rank with confidence.", "It has no gap, as the valence and conduction bands overlap, by at least 0.16 eV."]}, "run_times": {"relaxation_and_ground_state": ["r²SCAN single point, 6 runs (10 atoms): from 8 s (5×5×5 k-mesh, light settings) to 15 s (5×5×5 k-mesh, spin-polarised, light settings) on 4 vCPUs (AMD EPYC), summing to 66 s.", "r²SCAN single point, 4 runs (20 atoms, spin-polarised, light settings): from 9 s (98 k-points) to 21 s (108 k-points) on 16 vCPUs (AMD EPYC), summing to 54 s.", "r²SCAN relaxation, 5 runs (10 atoms): from 10 s (9×9×9 k-mesh, 2 steps) to 29 s (9×9×9 k-mesh, spin-polarised, 2 steps) on 16 vCPUs (AMD EPYC), summing to 77 s.", "r²SCAN single point with band energies, 4 runs (10 atoms, 9×9×9 k-mesh, spin-polarised): from 27 s (bands at 30 k-points) to 99 s (bands at 982 k-points) on 16 vCPUs (AMD EPYC), summing to 3.2 min.", "Together these used 91 vCPU-minutes."]}}